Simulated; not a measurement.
{"step": "Ti(N(CH3)2)2Cl2* + SiCl3* → Ti(N(CH3)2)2Cl* + SiCl4*", "face": "C54-TiSi₂(111)", "about": "Part of a network of reactions for the thermal atomic layer deposition of TiSi2 on itself. The slab was cut from the crystal at rev-vdW-DF2's lattice (a = 4.805, b = 8.267, c = 8.541 Å), and is 6.9 Å thick, with its lowest 42% of atoms held and Si outermost. In rev-vdW-DF2 it had the lowest surface energy of 26 endings of 9 low-index faces that aren't polar, each in its smallest cell, at chemical potentials midway between those of the film's equilibria with its two neighbouring solids. In rev-vdW-DF2's tests of this slab with Cl, CO and an adatom, a finer k-mesh than the energies' moved an energy of adsorption by up to 0.01 eV (1.1%), a wider cell (where the site was the same) by 0.006 eV (0.5%), and more held layers by 0.04 eV (3.5%), where the percentages are of those energies' mean size. The film is taken to be this form of the crystal, though it may grow in another, or be amorphous.", "method": "Plane-wave PAW DFT in our DFT code. rev-vdW-DF2 made the structures and vibrations, from starts that learned potentials proposed, and r²SCAN+rVV10, optB88-vdW and RPBE are single points on those structures. optB88-vdW is close kin to rev-vdW-DF2, so their agreement shows little, and RPBE has no dispersion, so it binds large fragments too weakly. A star marks what is adsorbed. Each fragment is alone in its cell on a clean face, where a film that grows is crowded and rough. Energies are electronic, with no zero-point energy unless they say so. The slab is Ti32Si64, with its lowest 40 atoms held, in a cell of 1.82 nm² by 25 Å, with a dipole correction. Its k-mesh is 2×2 shifted for structures and 2×2 shifted for energies, which are extrapolated from a Gaussian smearing of 0.2 eV. Each energy had a search for lower electronic states. rev-vdW-DF2's also tested for a magnet, and the other methods have spin only where it found one. Wavenumbers are with the slab held still, so by the reduced mass the stretch of a bond to one of its atoms is too low, by up to about half where that atom is much the lighter. Reactants and products are each at their lowest found, and apart, from runs that aren't among those timed here. For a metal complex that any cycle doses, a whole silane, H2, O2, O3 and N2O, that is only among the forms in which it lands from the gas. Atoms count as bonded within 1.22 times the sum of their covalent radii plus 0.1 Å, and hollows of different stacking aren't told apart.", "search": "The learned potential PET-MAD began 36 scans and 80 guesses with the bonds half made, and refined the lowest, which it also tried at 24 other places. Another learned potential climbed from 32 copies of the lowest tops. DFT tried 3 of the lowest paths, and a lower one may exist. Moves between sites and conformers are taken to be faster than the step. One calculator jumped between all these structures, which is the likely cause of any warning on its trajectory's energy.", "known_errors": ["Against 15 barriers of small molecules on Ru, Rh, Ir and NiAl, derived from measurements (three are those of functionals that match molecular beams, one of them RPBE), the mean absolute error was 0.41 eV (46% of the mean size) in rev-vdW-DF2, 0.50 (55%) in r²SCAN+rVV10, 0.35 (39%) in optB88-vdW and 0.16 (18%) in RPBE. On average rev-vdW-DF2 put the 7 from the gas 0.56 eV (77%) too low, the 5 splittings on the surface 0.29 eV (31%) too low and the 3 recombinations 0.28 eV (22%) too high. In rev-vdW-DF2, 29 differences between them of over 0.2 eV (0.87 on average) were 58% off, and 86% had the right sign. So rev-vdW-DF2 missed our pass mark (0.2 eV and 25%, with differences under 50% off and 85% right in sign). RPBE met it. Trends between faces are barely tested. No measured case had a halogen, a precursor or a large ligand, or was on Mo or a silicide.", "In all 26 whole reactions that were checked against tabulated enthalpies (of metal halides, carbonyls and RuO₄), all four methods put the way from the gaseous precursor to the film too far uphill, by a mean 1.6 to 1.9 eV a molecule (47% to 57% of the mean size). Their spread doesn't show this error, and how it's shared among the steps is unknown.", "A random 162 steps were searched again on PET-MAD alone, about three times as hard and from another seed. In rev-vdW-DF2 its top was over 0.1 eV lower (about 14% of a typical barrier) in 24, and that much higher in 11. Only 10 of the lower ones were converged saddles that lead to the products, and those were at most 0.5 eV lower.", "As a test of the program alone, VASP made r²SCAN+rVV10 single points on the same structures for 1099 steps of smaller fragments without spin. Its barriers differed from our DFT code's by a mean 0.004 eV (0.6% of their mean size), and by at most 0.03."], "outcome": "The top is a saddle that was converged on DFT's forces, with a negative curvature along its mode. DFT relaxations from its two sides gave the structures before and after it. Those could stop at 0.05 eV/Å, so either may be a shelf and no true minimum.", "top_above_the_reactants_eV": {"rev-vdW-DF2": 1.58, "r²SCAN+rVV10": 1.71, "optB88-vdW": 1.6, "RPBE": 1.72, "range": "0.14 eV, 8% of their mean size (0.13 eV without RPBE)"}, "reaction_energy_eV": {"rev-vdW-DF2": 1.21, "r²SCAN+rVV10": 1.15, "optB88-vdW": 1.21, "RPBE": 0.53, "range": "0.68 eV, 66% of their mean size (0.06 eV without RPBE)", "signs": "agree"}, "rates": {"about": "By transition-state theory, at kT/h over the highest in free energy of the top and the two sides, with no tunnelling, diffusion or count of equivalent paths. Where two fragments meet, a constant is per site, and is to be multiplied by both coverages. The adsorbate's atoms vibrate harmonically on a rigid slab, with imaginary modes and those under 50 cm⁻¹ raised to that, which understates the entropy of what is loosely bound.", "°C": [200, 300, 400], "forward": {"rev-vdW-DF2_zero_point_change_to_the_top_eV": -0.07, "rev-vdW-DF2_prefactor_over_the_top_at_300_°C_per_s": "2.9e+13", "log10_rate_constant_per_s": {"rev-vdW-DF2": [-2.8, 0.1, 2.1], "r²SCAN+rVV10": [-4.1, -1.0, 1.2], "optB88-vdW": [-2.9, 0.0, 2.1], "RPBE": [-4.3, -1.1, 1.1], "range": [1.5, 1.2, 1.0], "range_without_RPBE": [1.3, 1.1, 0.9]}}, "backward": {"rev-vdW-DF2_zero_point_change_to_the_top_eV": -0.05, "rev-vdW-DF2_prefactor_over_the_top_at_300_°C_per_s": "3.9e+12", "log10_rate_constant_per_s": {"rev-vdW-DF2": [9.1, 9.8, 10.2], "r²SCAN+rVV10": [7.1, 8.1, 8.8], "optB88-vdW": [8.9, 9.6, 10.1], "RPBE": [0.4, 2.5, 4.1], "range": [8.7, 7.3, 6.1], "range_without_RPBE": [2.0, 1.7, 1.4]}}}, "in_rev-vdW-DF2": {"apart": {"Ti(N(CH3)2)2Cl2*": "Ti to 2 Si and 1 Ti; N to 1 Si (×2)", "SiCl3*": "Si to 1 Si and 1 Ti", "Ti(N(CH3)2)2Cl*": "Ti to 3 Si and 2 Ti; N to 1 Si (×2)", "SiCl4*": "no bond to the slab"}, "along_the_path": {"before": {"eV_against_the_top_on_the_structures_mesh": -0.35, "parting_Ti1–Cl21_Å": 2.48, "forming_Cl21–Si23_Å": 3.18, "bonded": "Ti to 2 Si and 2 Ti; N to 1 Si; Cl to 1 Si; Cl to 1 Ti; Si to 1 Si"}, "top": {"eV_against_the_top_on_the_structures_mesh": 0.0, "parting_Ti1–Cl21_Å": 2.98, "forming_Cl21–Si23_Å": 2.26, "bonded": "Ti to 3 Si and 1 Ti; N to 1 Si; Si to 1 Si; Cl to 1 Ti"}, "after": {"eV_against_the_top_on_the_structures_mesh": -0.45, "parting_Ti1–Cl21_Å": 4.81, "forming_Cl21–Si23_Å": 2.09, "bonded": "Ti to 3 Si and 1 Ti; N to 1 Si; Si to 1 Si; Cl to 1 Si and 1 Ti"}}, "at_the_top": {"bonds_to_the_slab_Å": {"Ti1–Si(s)": [2.77, 2.93, 3.17], "Ti1–Ti(s)": [3.25], "N6–Si(s)": [1.85], "Si23–Si(s)": [2.38], "Cl24–Ti(s)": [2.53]}, "own_bonds_Å": {"Ti1–N6": 2.27, "C2–N6": 1.48, "N6–C7": 1.49, "Ti1–N15": 1.9, "C11–N15": 1.46, "N15–C16": 1.45, "Ti1–Cl20": 2.31, "Cl21–Si23": 2.26, "Cl22–Si23": 2.08, "Si23–Cl25": 2.08}, "bader_charge_e": -1.09, "bader_charges_e": {"Ti1": 1.63, "C2": 0.3, "N6": -1.38, "C7": 0.3, "C11": 0.31, "N15": -1.07, "C16": 0.33, "Cl20": -0.6, "Cl21": -0.71, "Cl22": -0.73, "Si23": 1.73, "Cl24": -0.63, "Cl25": -0.72}, "work_function_eV": {"clean": 4.68, "with_it": 4.37}, "d_band_centre_of_the_bonded_atoms_when_clean_eV": 1.08, "largest_move_of_a_slab_atom_Å": 0.33, "wavenumbers_cm-1": "27i 40 47 54 58 61 65 78 83 96 99 105 115 119 129 134 162 167 172 188 192 197 209 219 237 243 265 278 290 300 313 320 353 365 450 498 507 524 554 886 915 1004 1027 1040 1069 1092 1095 1114 1127 1197 1222 1380 1382 1405 1408 1412 1420 1423 1427 1432 1440 1446 1449 2877 2882 2906 2916 2923 2932 2973 2978 3006 3011 3013 3043", "structure_Å": "Ti1 0.00 0.00 1.49; C2 -2.50 1.63 2.45; H3 -2.99 0.87 1.84; H4 -3.11 2.55 2.43; H5 -2.44 1.27 3.49; N6 -1.13 1.91 1.95; C7 -0.52 2.92 2.85; H8 0.41 3.30 2.44; H9 -0.32 2.48 3.84; H10 -1.22 3.76 2.98; C11 -0.25 -0.93 4.15; H12 0.70 -0.38 4.10; H13 -0.03 -1.97 4.46; H14 -0.89 -0.47 4.92; N15 -0.95 -0.93 2.86; C16 -2.21 -1.63 2.95; H17 -2.79 -1.54 2.02; H18 -2.05 -2.71 3.14; H19 -2.82 -1.23 3.78; Cl20 1.89 1.15 2.17; Cl21 1.87 -2.25 2.03; Cl22 4.91 -3.40 2.67; Si23 4.00 -1.56 2.31; Cl24 6.56 -0.42 1.64; Cl25 3.96 -0.63 4.17; Ti(s) -0.30 0.53 -1.69; Si(s) 2.20 0.71 -0.68; Si(s) -1.04 2.40 0.17; Si(s) -0.61 -2.25 0.01; Si(s) 4.01 -0.75 0.07; Ti(s) 6.26 -0.11 -0.86"}}, "notes": ["SiCl4* is taken as it lands from the gas, with no full bond from its Si to the slab. A form with one may be much lower, and may be the one in which it lands on another face.", "Whatever has over nine atoms other than H is in a wider cell than the rest. Each energy is taken against its own cell's clean slab.", "Past the top further bonds part, to give Ti(N(CH3)2)2Cl* + SiCl3* + Cl*, so the path doesn't end at the equation's products, and any backward rate follows only from detailed balance."], "run_times": ["a search for a fragment's poses with the learned potential PET-MAD (117 atoms): 1,720 s on 16 vCPUs (AMD EPYC).", "a search for a step's saddles with the learned potential PET-MAD (121 atoms): 4,647 s on 16 vCPUs (AMD EPYC).", "rev-vdW-DF2 search for a saddle and its ends in our DFT code, with the learned potential PET-MAD choosing the steps, 2 runs (121 atoms): 1,039 to 6,520 s each on 16 vCPUs (AMD EPYC).", "rev-vdW-DF2 relaxation of a slab in our DFT code (96 atoms): 48 s on 16 vCPUs (AMD EPYC).", "rev-vdW-DF2 single point on a slab in our DFT code, with a search for lower electronic states, 3 runs (96 to 121 atoms): 31 to 304 s each on 16 vCPUs (AMD EPYC, Intel Xeon).", "r²SCAN+rVV10 single point on a slab in our DFT code, with a search for lower electronic states, 2 runs (96 to 121 atoms): 117 to 178 s each on 16 vCPUs (AMD EPYC).", "optB88-vdW single point on a slab in our DFT code, with a search for lower electronic states, 2 runs (96 to 121 atoms): 30 to 88 s each on 16 vCPUs (AMD EPYC).", "RPBE single point on a slab in our DFT code, with a search for lower electronic states, 2 runs (96 to 121 atoms): 22 to 45 s each on 16 vCPUs (AMD EPYC).", "searches for saddles and their ends with a learned potential, and not DFT (121 atoms): 28 s on one shared H100.", "rev-vdW-DF2 force constants of an adsorbate by finite differences in our DFT code, 5 runs (121 atoms): 781 to 1,006 s each on 16 vCPUs (AMD EPYC, Intel Xeon)."]}